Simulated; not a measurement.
{"material": "amorphous W₇₄N₂₁Al₅", "nominal_atomic_percent": {"Al": 5.0, "N": 21.0, "W": 74.0}, "how_its_cells_were_made": "The learned potential PET-MAD-S 1.6 cooled 6 melts of about 100 atoms (starting temperature 4400 to 4500 K) at 96 to 290 K/ps, with its pressure corrected to DFT's, to 45% of their starting temperature, and then to 300 K in a few ps. VASP, in r²SCAN at one k-point, without spin, then relaxed each glass's atoms and volume at 0 K. Springs keep nitrogen atoms from pairing while a cell is hot, so a real melt might lose that nitrogen as gas. So fast a quench leaves more disorder than a real glass has, and the composition may really crystallise or unmix.", "cell": "Number 4 of 6. One cell's values scatter about the glass's.", "atoms_in_the_cell": {"Al": 5, "N": 21, "W": 74}, "structure": {"method": "A learned potential's quench, relaxed in r²SCAN by VASP.", "cubic_cell_side_angstrom": 11.261, "positions_angstrom": {"Al": [[10.26, 10.22, 2.83], [3.53, 2.45, 6.69], [6.94, 2.2, 7.17], [3.16, 8.42, 6.55], [0.75, 2.89, 6.4]], "N": [[5.91, 8.86, 7.6], [8.03, 1.78, 5.23], [10.49, 8.4, 2.27], [8.69, 2.75, 7.76], [5.48, 2.82, 5.87], [1.92, 8.55, 8.16], [6.49, 10.89, 4.21], [3.13, 0.09, 8.81], [8.16, 0.33, 8.78], [10.67, 4.3, 6.88], [7.8, 9.03, 5.68], [3.5, 1.94, 3.82], [1.44, 10.86, 6.64], [1.46, 8.41, 3.68], [10.11, 1.55, 10.01], [10.08, 10.07, 4.71], [9.8, 5.13, 9.16], [8.68, 11.08, 2.22], [4.34, 7.78, 9.48], [3.59, 9.91, 2.07], [0.09, 10.47, 1.06]], "W": [[10.5, 8.76, 0.17], [9.13, 4.82, 3.58], [1.86, 5.37, 0.04], [7.08, 0.75, 10.44], [8.94, 9.8, 9.3], [7.76, 5.22, 0.3], [5.65, 9.56, 5.67], [10.96, 0.44, 5.7], [3.57, 5.73, 2.38], [1.47, 1.15, 8.09], [7.79, 7.58, 4.29], [2.61, 0.85, 10.65], [0.72, 1.08, 1.66], [3.33, 0.65, 2.24], [4.7, 3.1, 2.67], [0.52, 4.76, 8.6], [3.16, 3.48, 9.57], [7.67, 9.84, 0.8], [0.31, 9.79, 8.03], [3.21, 6.04, 9.1], [9.1, 3.3, 9.86], [8.26, 11.02, 5.35], [8.14, 7.57, 10.56], [2.42, 3.74, 4.24], [9.21, 1.05, 0.58], [9.6, 6.17, 6.26], [2.08, 9.79, 0.69], [10.48, 5.68, 11.06], [2.18, 0.86, 4.93], [3.72, 7.53, 0.22], [6.55, 10.89, 7.85], [5.19, 4.21, 7.63], [10.1, 7.19, 8.83], [5.09, 7.28, 4.16], [6.22, 7.54, 1.34], [9.03, 1.65, 3.37], [6.86, 3.09, 4.2], [1.15, 7.69, 10.03], [9.15, 6.89, 1.95], [10.16, 3.55, 1.4], [5.97, 9.08, 9.72], [4.84, 4.76, 0.37], [7.15, 5.54, 5.65], [9.77, 8.93, 6.41], [3.16, 9.47, 9.52], [9.29, 3.3, 5.85], [9.83, 1.06, 7.92], [1.19, 7.52, 1.78], [6.34, 3.46, 9.91], [7.32, 2.95, 1.28], [6.64, 0.64, 2.31], [2.35, 3.17, 1.27], [7.66, 7.89, 7.6], [4.81, 1.28, 8.84], [7.83, 5.33, 8.4], [4.83, 1.96, 0.32], [3.03, 9.67, 4.09], [0.02, 11.2, 10.28], [0.52, 2.75, 10.51], [0.1, 2.59, 3.74], [2.68, 4.95, 6.75], [4.93, 10.41, 0.45], [2.44, 6.81, 4.53], [3.63, 11.03, 6.78], [5.2, 6.83, 6.86], [6.48, 5.34, 2.75], [0.65, 5.2, 2.52], [5.46, 9.6, 2.93], [0.9, 7.08, 7.17], [4.73, 4.72, 4.96], [5.03, 0.97, 4.78], [5.85, 6.37, 9.71], [0.33, 5.11, 5.16], [10.88, 7.52, 4.18]]}}, "density": {"method": "The volume that VASP's r²SCAN gave after the learned potential's quench.", "known_error": "Against 31 measured amorphous metals it was 3% high on average, and its root-mean-square error in a change was 9%.", "g_per_cm3": 16.3}, "resistivity": {"method": "Calculated by the Kubo–Greenwood formula, in r²SCAN without spin, by our plane-wave PAW DFT code, at 500 eV on a shifted 3×3×3 mesh. The formula's delta function is broadened to a half-width of 0.1 eV at 1/e of its height. The conductivity is averaged over the axes. The structure is VASP's relaxed one, with no thermal motion, so the temperature enters only by the Fermi function. Spin–orbit coupling, localisation beyond the cell, and a real sample's impurities, voids and surfaces are left out.", "known_error": "It narrowly missed our bar on 93 measured amorphous metals with under 40% of Mn, Fe and Co. It was about 10% low on average, and the root-mean-square error of the logarithm was 26% (32% among films), against 53% for one constant. By a split made afterwards, the 71 that are based on transition metals give 21% against 28%, with 83% of clearly different pairs in the right order, where our bar is 85%. All ten that measure over 300 µΩ cm came out at 0.4 to 0.7 of that. Only one of the 93 held nitrogen, and none was a boride or phosphide of an early transition metal.", "cautions": ["Some of these results are doubtful; see the notes after them."], "at_300_k_microohm_cm": 196.0, "at_other_broadenings_microohm_cm": {"0.05 eV": 211.0, "0.2 eV": 183.0, "0.4 eV": 173.0}, "notes_on_the_results": {"cautions": ["In this cell, the program found no broadening at which the conductivity is level at 300 K.", "Among the checked alloys that were calculated at 100 to 200 µΩ cm, one constant did as well as this method (22%), so a small difference from another such alloy may not be real."]}}, "density_of_states": {"method": "Our sums over the same levels, in r²SCAN without spin, by our plane-wave PAW DFT code, each broadened by exp(−x²/s²) with s = 0.15 eV, and counting both spins.", "known_error": "It wasn't checked against measurements. A measured Sommerfeld coefficient is larger than the bare one, by the electrons' coupling to vibrations and spins.", "at_the_fermi_level_per_ev_and_atom": 0.48}, "run_times": ["r²SCAN ground state and Kubo–Greenwood sums in our DFT code (100 atoms): 226 s on 16 vCPUs (AMD EPYC)."]}